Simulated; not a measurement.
{"formula": "Cs3NaIn2Br6", "space_group": "C2/m", "property": "electric field gradients and quadrupole couplings", "method": {"name": "r²SCAN+rVV10", "program": "dft", "known_error": "In our tests on 74 crystals, 83 quadrupole couplings of various elements lay typically 10% from the measured ones, and within 25% four times in five, though small ones can be far off."}, "notes": ["The gradients are for atoms at rest. Vzz is the tensor's principal value of largest size. A coupling is the size of eQVzz/h, for the isotope's tabulated quadrupole moment Q (Stone, IAEA, INDC(NDS)-0833, 2021). A site's number counts its element's sites in the structure's order.", "Spin–orbit coupling is left out, which can move the gradients at and beside In. In our tests it moved some heavy elements' by next to nothing, and Bi's in Bi₂Se₃ by over half.", "The remaining notes are on the crystal's structure and ground state.", "The gap of a halide in r²SCAN+rVV10 is typically 25 to 35% too narrow, by our tests."], "structure": {"cell": {"a": 8.365, "b": 14.321, "c": 8.236, "beta": 109.46}, "sites": [["Cs", "2a", 0, 0, 0], ["Cs", "4g", 0, 0.3231, 0], ["Na", "2d", 0, 0.5, 0.5], ["In", "4h", 0, 0.1637, 0.5], ["Br", "4i", 0.2618, 0, 0.7229], ["Br", "8j", 0.2244, 0.3438, 0.7079]], "relaxed_in": "r²SCAN+rVV10", "starting_structure": "a calculated one from the Alexandria database"}, "values": {"sites": {"Cs1": {"Vzz_1e21_V_per_m2": -6.39, "asymmetry": 0.27, "isotope": "133Cs", "quadrupole_coupling_size_MHz": 0.53, "highest_NQR_line_MHz": 0.113}, "Cs2": {"Vzz_1e21_V_per_m2": -5.03, "asymmetry": 0.19, "isotope": "133Cs", "quadrupole_coupling_size_MHz": 0.417, "highest_NQR_line_MHz": 0.089}, "Na": {"Vzz_1e21_V_per_m2": 0.24, "asymmetry": 0.57, "isotope": "23Na", "quadrupole_coupling_size_MHz": 0.608, "highest_NQR_line_MHz": 0.32}, "In": {"Vzz_1e21_V_per_m2": 1.68, "asymmetry": 0.25, "isotope": "115In", "quadrupole_coupling_size_MHz": 31.3, "highest_NQR_line_MHz": 5.2}, "Br1": {"Vzz_1e21_V_per_m2": -1.68, "asymmetry": 0.57, "Vzz_axis": "along c", "isotope": "79Br", "quadrupole_coupling_size_MHz": 12.6, "highest_NQR_line_MHz": 6.61}, "Br2": {"Vzz_1e21_V_per_m2": -1.6, "asymmetry": 0.11, "Vzz_axis": "at 41° to its shortest bond (to Na)", "isotope": "79Br", "quadrupole_coupling_size_MHz": 11.9, "highest_NQR_line_MHz": 5.97}}}, "ground_state": {"method": "r²SCAN+rVV10", "program": "dft", "energy_above_hull_meV_per_atom": 85, "magnetic_order": "none"}, "notes_on_the_results": {"notes": ["By Löwdin's projections, Br1's p orbital along the axis of Vzz holds 1.84 electrons, and the two across it 1.80 each on average; Br2's p orbital along the axis of Vzz holds 1.84 electrons, and the two across it 1.81 each on average. These counts move charge from anions to cations, so they compare only between sites with like neighbours, and to about 0.03 electron. In our tests an imbalance of under 0.2 electron followed the gradient poorly."]}, "run_times": {"this_property": ["r²SCAN+rVV10 single point with electric field gradients (12 atoms, 100 k-points): 16 s on 16 vCPUs (Intel Xeon).", "r²SCAN+rVV10 single point (12 atoms, 100 k-points): 15 s on 16 vCPUs (Intel Xeon).", "Together these used 8.3 vCPU-minutes."]}}